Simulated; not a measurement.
{"formula": "BiOCl", "space_group": "P4/nmm", "property": "point defect", "of": {"defect": "S on Cl's site"}, "method": {"name": "HSE06 supercell at one k-point, with the atoms held where r²SCAN+rVV10 left them after a search in PBEsol, and corrected for its size", "program": "VASP 6.6.1, with our DFT code for the band gap and the permittivities, and pydefect 0.10.1 for the correction"}, "notes": ["Charges from +3 to −1 were calculated, in a supercell of 48 atoms whose images lie 10.7 Å apart. There, at one mean-value k-point, away from Γ, VASP relaxed 22 defect structures with PBEsol, and then, with r²SCAN+rVV10, the best at each charge that the defect held. A relaxation stops, often at its first step in the second functional, once it is predicted to gain under 4 meV more in the first or 8 meV in the second, and that gain is counted. One that runs out of steps may have up to 50 meV left. The size correction (after Kumagai and Oba) uses a static permittivity of 12 to 59 by axis.", "In such a compound of Bi, HSE06's gap may be too wide as well as too narrow, and the levels' depths err with it.", "The remaining notes are on the crystal's structure and ground state.", "Without spin–orbit coupling, a wide gap in r²SCAN+rVV10 of an oxide of Bi is typically within about 10% of the measured edge of absorption.", "With spin–orbit coupling a gap in r²SCAN+rVV10 is usually too narrow, so it needn't be nearer the real one than the gap without."], "caution": "Some of these results are doubtful; see the notes after them.", "structure": {"origin_choice": 2, "cell": {"a": 3.887, "c": 7.377}, "sites": [["Bi", "2c", 0.25, 0.25, 0.17], ["O", "2a", 0.75, 0.25, 0], ["Cl", "2c", 0.25, 0.25, 0.6492]], "relaxed_in": "r²SCAN+rVV10", "starting_structure": "a measured one from the Crystallography Open Database"}, "values": {"host_band_gap_eV": 3.58, "stable_charges": [3, 1, -1], "further_charges_may_be_stable": true, "transition_levels": [{"charges": "+3/+1", "above_valence_band_eV": 1.3, "below_conduction_band_eV": 2.28}, {"charges": "+1/-1", "above_valence_band_eV": 1.48, "below_conduction_band_eV": 2.1}]}, "ground_state": {"method": "r²SCAN+rVV10", "program": "our DFT code", "energy_above_hull_meV_per_atom": 0, "magnetic_order": "none"}, "notes_on_the_results": {"notes": ["VASP then ran HSE06 on five of the defect's structures and on the perfect cell, with the atoms held. Those are the states that were stable in r²SCAN or might become so, and the hybrid hasn't tested any other charge. The valence-band top is the perfect cell's highest level, moved by r²SCAN's step from its k-point to the true top, and the gap of 3.6 eV is HSE06's by our DFT code. These values leave out spin–orbit coupling, which narrows the ground state's gap by 0.33 eV.", "As the Fermi level rises through the gap, the defect's charge goes from +3 to +1, then −1. (+3/+1) lies 1.30 eV above the valence-band top and 2.28 eV below the conduction-band bottom. It takes more than one electron at once, but there the charge +2 lies 0.10 eV higher, so near that a negative U isn't shown. (+1/−1) lies 1.48 eV above the valence-band top and 2.10 eV below the conduction-band bottom. It takes more than one electron at once (negative U), and there the charge 0 lies 0.19 eV higher.", "Counting from the valence-band top, the study from r²SCAN+rVV10's energies, in the same gap, has (+3/+1) at 1.24 eV; (+1/−1) at 1.33 eV.", "At a charge of −1, it has 5 Bi at 2.88 to 3.54 Å, 4 O at 3.22 Å and 4 Cl at 3.54 Å, where Cl had 5 Bi at 3.05 to 3.54 Å, 4 O at 3.24 Å and 4 Cl at 3.52 Å. At a charge of +1, it has 4 O at 1.76 to 3.08 Å, 4 Bi at 2.90 to 3.04 Å and 3 Cl at 3.66 to 3.71 Å, where Cl had 5 Bi at 3.05 to 3.54 Å, 4 O at 3.24 Å and 4 Cl at 3.52 Å (of which 1 Bi is now 3.89 Å away and 1 Cl is now 3.74 Å away), and lies 0.4 Å off the site, and one O atom has moved 1.1 Å towards the defect's site. At a charge of +3, with two unpaired electrons and 82% of the atoms' spin on one S and one O, it has 1 O at 1.49 Å, 4 Cl at 2.96 to 3.56 Å and 2 Bi at 3.07 to 3.20 Å, where Cl had 5 Bi at 3.05 to 3.54 Å, 4 O at 3.24 Å and 4 Cl at 3.52 Å (of which 3 Bi are now 3.31 to 3.78 Å away and 3 O are now 3.50 to 3.72 Å away), and lies 0.6 Å off the site, and one O atom has moved 2.4 Å towards the defect's site.", "At a charge of +2, HSE06 leaves a force of 1.0 eV/Å, net of any in the perfect cell, on an atom of a localised state that misses being stable by 0.10 eV, so that state might gain up to some tenths of an eV by relaxing.", "No charge more positive than +3 was calculated, though it may reach one, so a level may be missing. Each charge's spin was chosen at a k-point that splits degenerate levels, and in PBEsol unless another came close there, so a higher one may be the true one. Only the nearest neighbours are listed, so longer bonds may be left out."], "on_the_method": {"known_error": "Only two deep acceptors' levels were checked, which were 0.06 and 0.13 eV deeper than measured."}}, "run_times": {"this_property": ["Our DFT code, r²SCAN single point, 2 runs (6 atoms): 3 s (72 k-points) and 6 s (384 k-points) on 4 vCPUs (AMD EPYC).", "Our DFT code, r²SCAN single point with band energies, 4 runs (6 atoms, 72 k-points): from 4 s (bands at 10 k-points) to 7 s (bands at 51 k-points) on 4 vCPUs (AMD EPYC), summing to 22 s.", "Our DFT code, HSE06 single point with band energies (6 atoms, 75 k-points, bands at 4 k-points): 16 s on 16 vCPUs (AMD EPYC).", "Our DFT code, r²SCAN single point with band energies (6 atoms, 216 k-points, bands at 4 k-points): 6 s on 4 vCPUs (AMD EPYC).", "Our DFT code, r²SCAN DFPT Γ-point phonons, permittivity and Born charges with their ground state (6 atoms, 72 k-points, further k-points of its own for the field's response): 26 s on 4 vCPUs (AMD EPYC).", "Our DFT code, r²SCAN DFPT Γ-point phonons with their ground state (6 atoms, 300 k-points): 18 s on 16 vCPUs (AMD EPYC).", "pydefect, finite-size charge corrections, 27 runs: 1 to 4 s each on 4 vCPUs (AMD EPYC), summing to 59 s.", "Its runs, timed or not, include those on the perfect crystal, and the semilocal search for the defect's structures."]}}